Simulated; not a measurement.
{"formula": "RuRh6Pt", "space_group": "P4/mmm", "property": "electric field gradients and quadrupole couplings", "method": {"name": "r²SCAN", "program": "dft", "known_error": "These runs use's own PAW data, which differ from the ground state's."}, "notes": ["The gradients are for atoms at rest. Vzz is the tensor's principal value of largest size. A coupling is the size of eQVzz/h, for the isotope's tabulated quadrupole moment Q (Stone, IAEA, INDC(NDS)-0833, 2021). A site's number counts its element's sites in the structure's order.", "Spin–orbit coupling is left out, which can move the gradients at and beside Pt. In our tests it moved some heavy elements' by next to nothing, and Bi's in Bi₂Se₃ by over half.", "We haven't compared a gradient at Pt with measurement, so the known error doesn't cover it."], "caution": "Some of these results are doubtful; see the notes after them.", "values": {"sites": {"Ru": {"Vzz_1e21_V_per_m2": -0.72, "asymmetry": 0.0, "isotope": "101Ru", "quadrupole_coupling_size_MHz": 7.98, "highest_NQR_line_MHz": 2.39}, "Rh1": {"Vzz_1e21_V_per_m2": -1.19, "asymmetry": 0.0}, "Rh2": {"Vzz_1e21_V_per_m2": 1.84, "asymmetry": 0.0}, "Rh3": {"Vzz_1e21_V_per_m2": null}, "Pt": {"Vzz_1e21_V_per_m2": 1.67, "asymmetry": 0.0, "Vzz_axis": "along c"}}}, "structure": {"cell": {"a": 3.81, "c": 7.646}, "sites": [["Ru", "1a", 0, 0, 0], ["Rh", "1c", 0.5, 0.5, 0], ["Rh", "1d", 0.5, 0.5, 0.5], ["Rh", "4i", 0, 0.5, 0.2436], ["Pt", "1b", 0, 0, 0.5]], "relaxed_in": "r²SCAN", "starting_structure": "a calculated one from the Alexandria database"}, "ground_state": {"method": "r²SCAN", "program": "dft", "energy_above_hull_meV_per_atom": 6, "magnetic_order": "none"}, "notes_on_the_results": {"notes": ["In 10²¹ V/m², Vzz comes out as +0.15 (asymmetry 0.32) at Rh3. That isn't given as a value, since it changes much with the k-points.", "At Pt, a coarser mesh of k-points changes the gradient by 16%.", "By Löwdin's projections in the DFT code, Pt's d orbitals hold 8.86 electrons, and dxy + dx²−y² − (dxz + dyz)/2 − dz² is −0.02, with z along the axis of Vzz. These counts move charge from anions to cations, so they compare only between sites with like neighbours, and to about 0.03 electron. A positive imbalance makes Vzz more positive, but uneven p orbitals, which aren't counted, often outweigh it.", "The gradient at Pt is what is left of large parts that cancel.", "At Ru, Rh1 and Rh2, a coarser mesh of k-points may change the gradient by up to a quarter, or by 0.04 × 10²¹ V/m² where it is small."]}, "run_times": {"this_property": ["r²SCAN single point with electric field gradients (8 atoms, 3,584 k-points): 58 s on 4 vCPUs (Intel Xeon).", "r²SCAN single point with electric field gradients on a coarser k-mesh as a check (8 atoms, 1,690 k-points): 2.9 min on 4 vCPUs (Intel Xeon).", "r²SCAN single point (8 atoms, 810 k-points): 25 s on 4 vCPUs (AMD EPYC).", "Together these used 17 vCPU-minutes."]}}